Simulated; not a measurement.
{"material": "amorphous W₅₆Co₃₉Si₅", "nominal_atomic_percent": {"Co": 39.0, "Si": 5.0, "W": 56.0}, "how_its_cells_were_made": "The learned potential PET-OMat-S 1.0 cooled 6 melts of about 100 atoms (starting temperature 2600 to 3100 K) at 29 to 34 K/ps, with its pressure corrected to DFT's, to 45% of their starting temperature, and then to 300 K in a few ps. VASP, in r²SCAN at one k-point, with collinear spin from a ferromagnetic start, then relaxed each glass's atoms and volume at 0 K. So fast a quench leaves more disorder than a real glass has, and the composition may really crystallise or unmix.", "cell": "Number 2 of 6. One cell's values scatter about the glass's.", "atoms_in_the_cell": {"Co": 40, "Si": 5, "W": 57}, "structure": {"method": "A learned potential's quench, relaxed in r²SCAN by VASP.", "cubic_cell_side_angstrom": 11.221, "positions_angstrom": {"Co": [[4.23, 3.22, 8.0], [6.78, 2.27, 7.97], [7.13, 9.57, 6.8], [2.89, 9.7, 6.83], [7.99, 3.99, 8.82], [1.13, 0.87, 4.09], [8.46, 6.24, 1.32], [3.07, 2.7, 3.84], [6.84, 8.56, 8.99], [1.25, 4.94, 5.18], [6.77, 3.02, 1.71], [6.22, 3.91, 4.3], [9.16, 8.66, 8.4], [3.01, 0.95, 7.58], [5.68, 10.61, 5.08], [4.49, 4.96, 3.14], [10.08, 0.74, 3.06], [1.8, 4.35, 2.66], [0.99, 6.23, 1.44], [9.68, 9.69, 2.18], [3.09, 0.78, 2.3], [3.6, 4.47, 5.63], [9.93, 5.44, 5.3], [8.71, 5.67, 7.43], [2.93, 9.43, 2.63], [5.01, 6.32, 5.09], [10.55, 4.53, 1.08], [4.34, 9.67, 8.98], [7.56, 5.86, 5.12], [4.05, 8.7, 4.62], [10.11, 0.27, 0.68], [6.97, 7.47, 11.12], [6.85, 7.03, 7.04], [9.22, 2.49, 1.71], [6.63, 6.3, 3.01], [4.35, 5.97, 7.67], [7.71, 10.95, 8.72], [1.76, 9.37, 4.73], [8.12, 1.98, 3.84], [0.57, 8.23, 2.7]], "Si": [[11.01, 5.63, 3.15], [0.97, 2.07, 8.71], [10.92, 3.77, 6.6], [1.14, 0.02, 6.34], [4.87, 10.9, 7.06]], "W": [[10.49, 11.1, 9.27], [5.34, 0.74, 9.24], [5.26, 10.31, 2.7], [8.39, 3.47, 5.86], [5.29, 1.16, 0.7], [11.13, 6.48, 7.58], [2.59, 6.84, 3.49], [6.45, 5.9, 9.27], [8.31, 4.24, 0.03], [10.66, 9.93, 4.48], [3.61, 10.4, 0.28], [3.87, 3.26, 1.29], [3.24, 5.86, 1.03], [0.27, 7.34, 4.99], [8.06, 10.43, 4.2], [10.52, 4.35, 9.12], [9.5, 10.59, 6.83], [0.01, 8.62, 9.8], [0.79, 2.18, 1.9], [2.6, 7.03, 6.14], [10.38, 2.39, 10.73], [7.43, 8.63, 1.98], [2.49, 7.61, 8.7], [4.55, 7.63, 10.34], [2.02, 10.45, 9.11], [9.38, 1.97, 8.05], [5.85, 5.34, 0.81], [5.89, 3.31, 10.26], [6.13, 4.49, 6.82], [0.42, 8.97, 7.14], [8.79, 9.62, 10.85], [0.78, 6.18, 10.25], [3.3, 2.1, 10.03], [6.51, 8.27, 4.57], [0.86, 10.58, 2.11], [1.36, 0.7, 11.1], [7.33, 0.88, 6.16], [9.07, 6.58, 9.88], [1.93, 4.62, 7.91], [4.89, 8.3, 6.99], [3.8, 5.0, 9.88], [1.91, 2.51, 6.09], [10.29, 7.65, 0.88], [10.22, 1.39, 5.51], [8.96, 7.95, 6.04], [4.79, 7.84, 1.95], [9.22, 7.54, 3.55], [8.48, 4.57, 3.1], [1.51, 3.77, 10.96], [7.79, 0.32, 1.75], [2.07, 8.31, 0.45], [5.59, 1.6, 3.45], [10.74, 3.27, 3.91], [7.89, 1.41, 10.53], [3.36, 0.13, 4.74], [4.85, 2.09, 5.92], [6.19, 9.96, 11.09]]}}, "density": {"method": "The volume that VASP's r²SCAN gave after the learned potential's quench.", "known_error": "Against 31 measured amorphous metals it was 3% high on average, and its root-mean-square error in a change was 9%.", "g_per_cm3": 15.3}}